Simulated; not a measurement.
{"fragment": "NH3", "formula": "H3N", "covered_by": "NH*, 8 in the cell, or 7.8 a nm²", "face": "Ir(111)", "about": "Part of a network of reactions for the thermal atomic layer deposition of Ir on itself. The slab was cut from the crystal at rev-vdW-DF2's lattice (a = 3.859 Å), and is 11.1 Å thick, with its lowest 67% of atoms held. In rev-vdW-DF2's tests of this slab with Cl, CO and an adatom, a finer k-mesh than the energies' moved an energy of adsorption by up to 0.02 eV (1.0%), a wider cell (where the site was the same) by 0.05 eV (2.3%), and more held layers by 0.06 eV (2.9%), where the percentages are of those energies' mean size.", "method": "Plane-wave PAW DFT in our DFT code. rev-vdW-DF2 made the structures and vibrations, from starts that learned potentials proposed, and r²SCAN+rVV10, optB88-vdW and RPBE are single points on those structures. optB88-vdW is close kin to rev-vdW-DF2, so their agreement shows little. RPBE has no dispersion, so it binds large fragments too weakly, to the slab and to each other. A star marks what is adsorbed. Energies are electronic, with no zero-point energy unless they say so. PET-MAD ran with D3 dispersion. The slab is Ir96, with its lowest 64 atoms held, in a cell of 1.03 nm² by 30 Å, with a dipole correction. Its k-mesh is 2×2 shifted for structures and 3×3 shifted for energies, which are extrapolated from a Gaussian smearing of 0.2 eV. Each energy had a search for lower electronic states. rev-vdW-DF2's also tested for a magnet, and the other methods have spin only where it found one. In a bond or a structure the slab's atoms are marked (s) and the layer's (l), and z is from the slab's highest atom under the layer alone. Atoms count as bonded within 1.22 times the sum of their covalent radii plus 0.1 Å, and hollows of different stacking aren't told apart. Wavenumbers are with the slab held still, so by the reduced mass the stretch of a bond to one of its atoms is too low, by up to about half where that atom is much the lighter. The layer is held still too, so the stretch of a heavy atom's bond to one of its light atoms can be several times too low. The layer's copies are spectators, and whatever the equation names is added to them. Every structure has that same count, which stay whole on the slab but are arranged anew, and its energy is taken against the layer alone, as its own search arranged it, which needn't be the lowest way. What is added can squeeze the spectators into the rest of a small cell, which can cost more than on a wide face at this coverage. Only a metal atom that is added, bare or in a complex, may bond to spectators, and not if one of its ligands is their like. Any other bond to one counts as another species, and so as another step. Whether such a layer would form, or last at a process's temperature, isn't tested here.", "the_layer_alone_in_rev-vdW-DF2": {"copies_by_their_bonds": {"N to 3 Ir": 8}}, "known_errors": ["Against 9 binding energies of H, O and small molecules on Ru, Rh and Ir, derived from measurements, the mean absolute error was 0.33 eV (29% of the mean size) in rev-vdW-DF2, 0.49 (43%) in r²SCAN+rVV10, 0.33 (29%) in optB88-vdW and 0.29 (25%) in RPBE. In rev-vdW-DF2, all of them were too strong. RPBE's error is mostly that of NH₃ and two alkanes, which it binds too weakly or not at all. In rev-vdW-DF2, 7 differences between them of over 0.2 eV (0.61 on average) were 25% off, and 100% had the right sign. So rev-vdW-DF2 missed our pass mark (0.2 eV and 25%, with differences under 50% off and 85% right in sign). Trends between faces are barely tested. No measured case had a halogen, a precursor or a large ligand, or was on Mo or a compound.", "That check is of clean faces. Among spectators only two values were checked, water's binding among O on Ru and CO's barrier to burning among O on Rh (with 0.44 of a layer, against the measured 0.5), and the mean absolute error was 0.18 eV (20% of the mean size) in rev-vdW-DF2, 0.33 (37%) in r²SCAN+rVV10, 0.18 (21%) in optB88-vdW and 0.27 (30%) in RPBE. These are too few for a pass.", "A lower arrangement may exist. A fragment that is no step's reactant has seldom had such a start.", "Of 161 random states and tops on covered faces, a search twice as long from another seed found one lower by over 0.1 eV for 29 (18%), by 1.12 eV at most, and only a higher one for 25. It found one for 1 of the 2 that had none.", "In 14 random cases with no spin in the narrower cells, VASP's r²SCAN+rVV10 gave the saddles' heights over their two ends within 0.008 eV of this program's on average (1.0% of their mean size), and 0.04 eV at worst."], "search": "The learned potential PET-MAD relaxed 56 starts, and then 32 changes to the lowest. Another learned potential relaxed the lowest again. DFT relaxed 5 of the proposed structures.", "reaction": "NH3(g) → NH3*", "its_energy_eV": {"covered": {"rev-vdW-DF2": -0.65, "r²SCAN+rVV10": -0.87, "optB88-vdW": -0.65, "RPBE": 0.13, "range": "1.00 eV, 174% of their mean size (0.22 eV without RPBE)", "signs": "differ, but only by RPBE's"}, "clean": {"rev-vdW-DF2": -1.3, "r²SCAN+rVV10": -1.48, "optB88-vdW": -1.28, "RPBE": -0.74}}, "rise_from_the_clean_face_eV": {"rev-vdW-DF2": 0.65, "r²SCAN+rVV10": 0.61, "optB88-vdW": 0.63, "RPBE": 0.86, "range": "0.25 eV, 36% of their mean size (0.04 eV without RPBE)", "signs": "agree"}, "in_rev-vdW-DF2": {"bonded": "N to 1 Ir", "bonded_on_the_clean_face": "N to 1 Ir", "bonds_to_the_slab_Å": {"N1–Ir(s)": [2.17]}, "own_bonds_Å": {"N1–H2": 1.03, "N1–H3": 1.03, "N1–H4": 1.02}, "bader_charge_e": 0.14, "bader_charges_e": {"N1": -0.98, "H2": 0.38, "H3": 0.38, "H4": 0.37}, "work_function_eV": {"the_layer_alone": 2.9, "with_it": 2.47}, "wavenumbers_cm-1": "115 155 176 348 628 629 1064 1550 1563 3289 3413 3422", "to_the_nearest_spectators_Å": ["H4–N(l) 2.50", "N1–N(l) 3.20", "N1–N(l) 3.22"], "structure_Å": "N1 0.00 0.00 2.00; H2 0.85 -0.50 2.30; H3 0.03 0.98 2.31; H4 -0.83 -0.47 2.37; Ir(s) 0.02 0.02 -0.17; N(l) -2.75 -1.57 1.21; N(l) 0.02 -3.09 1.15; N(l) -2.67 1.58 1.15"}, "run_times": ["a search for a fragment's layers with the learned potential PET-MAD (136 atoms): 1,955 s on 16 vCPUs (AMD EPYC).", "anneals by molecular dynamics, and relaxations with a learned potential, and not DFT (112 atoms): 103 s on one shared H100.", "relaxations with a learned potential, and not DFT, 2 runs (112 to 116 atoms): 1 s each on one shared H100.", "rev-vdW-DF2 relaxation of a slab in our DFT code, 10 runs (112 to 116 atoms): 80 to 900 s each on 16 vCPUs (AMD EPYC, Intel Xeon).", "rev-vdW-DF2 single point on a slab in our DFT code, with a search for lower electronic states, 4 runs (112 to 116 atoms): 55 to 1,535 s each on 16 vCPUs (AMD EPYC, Intel Xeon).", "a search for a fragment's poses with the learned potential PET-MAD (100 atoms): 77 s on 16 vCPUs (AMD EPYC).", "a search for a fragment's poses among spectators with the learned potential PET-MAD (116 atoms): 320 s on 16 vCPUs (Intel Xeon).", "r²SCAN+rVV10 single point on a slab in our DFT code, with a search for lower electronic states, 2 runs (112 to 116 atoms): 309 to 339 s each on 16 vCPUs (AMD EPYC, Intel Xeon).", "optB88-vdW single point on a slab in our DFT code, with a search for lower electronic states, 2 runs (112 to 116 atoms): 104 to 177 s each on 16 vCPUs (AMD EPYC).", "RPBE single point on a slab in our DFT code, with a search for lower electronic states, 2 runs (112 to 116 atoms): 57 to 62 s each on 16 vCPUs (AMD EPYC).", "rev-vdW-DF2 force constants of an adsorbate by finite differences in our DFT code (116 atoms): 622 s on 16 vCPUs (AMD EPYC)."]}